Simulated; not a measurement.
{"formula": "CoIrCuSi", "space_group": "F-43m", "property": "relaxed structure and formation energy", "method": {"name": "r²SCAN", "program": "dft", "known_error": "On magnetic metals in our tests, it missed measured formation enthalpies by 0.08 eV per atom and volumes by 2% on average. Its competing phases and elements may have used any of our builds. Put on one zero, their energies agreed within 0.13 meV per atom in nine of ten, but about one magnetic run in fifty ended in another state."}, "notes": ["A learned potential took the relaxation's first steps, and DFT finished it. No distortion of lower symmetry was looked for, except any that an order of spins or orbitals brings, so the crystal may be unstable against one.", "The values with spin–orbit coupling rest on a further run, with no atom moved and the spins started along c. All the others leave it out.", "The hull is built from a list of measured and predicted phases of these elements, in the same method. Most of those were relaxed by a learned potential and then loosely by DFT, which in a few left the potential's cell as it was.", "In our tests the cohesive energies of 22 transition metals missed by 0.4 eV per atom on average, and a compound carries its elements' errors in proportion.", "The states at the Fermi level are averaged over about 0.1 eV.", "Our list of phases has no other structure of this formula, so none was compared.", "r²SCAN puts the magnetic metals Cr, Fe and Co too low in energy beside many of their compounds, so one that has been made can seem unstable, most of all where that element is among its competing phases. In our tests, the formation energies of CoSb, Co₂P, Zr₂Co, HfCo₂, FeGe, FeSi and Cr₃Si lay about 0.1 to 0.2 eV per atom above measured ones, but those of Pt's alloys with Cr or Fe (CrPt₃, FePt, FePt₃ and Fe₃Pt) lay about as far below.", "r²SCAN can give a metal moments that are too large, or that the real one lacks, and can choose the wrong order."], "structure": {"cell": {"a": 5.76}, "sites": [["Co", "4a", 0, 0, 0], ["Ir", "4b", 0.5, 0.5, 0.5], ["Cu", "4c", 0.25, 0.25, 0.25], ["Si", "4d", 0.75, 0.75, 0.75]], "relaxed_in": "r²SCAN", "before_relaxation": {"source": "a calculated one from the Open Quantum Materials Database", "space_group": "F-43m", "cell": {"a": 5.771}, "sites": [["Co", "4a", 0, 0, 0], ["Ir", "4b", 0.5, 0.5, 0.5], ["Cu", "4c", 0.25, 0.25, 0.25], ["Si", "4d", 0.75, 0.75, 0.75]]}}, "values": {"formation_energy_eV_per_atom": -0.276, "energy_above_hull_meV_per_atom": 89, "cohesive_energy_eV_per_atom": 5.38, "band_gap_eV": 0.0, "states_at_fermi_level_per_eV_per_atom": 0.27, "unenhanced_sommerfeld_coefficient_mJ_per_K2_per_mol_of_atoms": 0.63, "density_g_per_cm3": 11.91, "volume_Å3_per_atom": 11.95, "magnetic_order": "antiferromagnetic", "kind_of_order_is_decided_in_this_method": true, "net_moment_μB_per_formula_unit": 0.0, "formation_energy_with_spin_orbit_eV_per_atom": -0.267, "band_gap_with_spin_orbit_eV": 0.0, "states_at_fermi_level_with_spin_orbit_per_eV_per_atom": 0.28, "dimensions_of_bonding": 3, "is_polar": false, "nearest_neighbours_Å": {"Co–Cu": 2.49, "Co–Si": 2.49, "Ir–Cu": 2.49}, "neighbours": {"Co": "4 Cu at 2.49 Å, 4 Si at 2.49 Å and 6 Ir at 2.88 Å", "Ir": "4 Cu at 2.49 Å, 4 Si at 2.49 Å and 6 Co at 2.88 Å", "Cu": "4 Ir at 2.49 Å, 4 Co at 2.49 Å and 6 Si at 2.88 Å", "Si": "4 Co at 2.49 Å, 4 Ir at 2.49 Å and 6 Cu at 2.88 Å"}, "lowest_mixture_of_other_formulas": [{"formula": "IrSi", "space_group": "Pnma", "share_of_atoms": 0.5, "formation_energy_eV_per_atom": -0.731, "structure_is_from": "the Materials Project"}, {"formula": "Co", "share_of_atoms": 0.25}, {"formula": "Cu", "share_of_atoms": 0.25}], "energy_above_that_mixture_meV_per_atom": 89}, "notes_on_the_results": {"notes": ["The formation energy is relative to ferromagnetic fcc Co (lower in r²SCAN than its usual form), fcc Ir, fcc Cu and diamond Si.", "Its electrons could fill whole bands, but these overlap the next by at least 1.84 eV."]}, "run_times": {"relaxation_and_ground_state": ["The learned potential PET-OMat, first guess at the structure, which DFT may not use (4 atoms): 10 s on 4 vCPUs (AMD EPYC).", "r²SCAN single point, 7 runs: from 5 s (4 atoms, 1,024 k-points, light settings) to 47 s (16 atoms, 256 k-points, spin-polarised, light settings) on 4 vCPUs (Intel Xeon), summing to 2.3 min.", "r²SCAN single point (16 atoms, 432 k-points, spin-polarised): 19 s on 16 vCPUs (AMD EPYC).", "r²SCAN relaxation (4 atoms, 9×9×9 k-mesh, spin-polarised, 4 steps): 12 s on 4 vCPUs (Intel Xeon).", "r²SCAN relaxation, 3 runs (spin-polarised): from 7 s (4 atoms, 16×16×16 k-mesh, 5 steps) to 23 s (16 atoms, 200 k-points, 5 steps) on 16 vCPUs (AMD EPYC), summing to 43 s.", "r²SCAN single point with band energies (8 atoms, 864 k-points, bands at 213 k-points, spin-polarised): 12 s on 16 vCPUs (AMD EPYC).", "r²SCAN single point with density of states (8 atoms, 196 k-points, 1,568-point k-mesh for the density of states, spin-polarised): 12 s on 16 vCPUs (AMD EPYC).", "r²SCAN+SOC single point with density of states (8 atoms, 196 k-points, 1,568-point k-mesh for the density of states): 86 s on 16 vCPUs (Intel Xeon).", "Together these used 57 vCPU-minutes."]}}